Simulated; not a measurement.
{"formula": "LiRaGaF6", "space_group": "P312", "property": "relaxed structure and formation energy", "method": {"name": "r²SCAN", "program": "dft", "known_error": "On oxides and halides in our tests, it missed measured formation enthalpies by 0.07 eV per atom and volumes by 1% on average."}, "notes": ["A learned potential took the relaxation's first steps, and DFT finished it. No distortion of lower symmetry was looked for, except any that an order of spins or orbitals brings, so the crystal may be unstable against one.", "The values with spin–orbit coupling rest on a further run, with no atom moved. All the others leave it out.", "The hull is built from a list of measured and predicted phases of these elements, in the same method. Most of those were relaxed by a learned potential and then loosely by DFT, which in a few left the potential's cell as it was.", "The formation energy is relative to bcc Li, bcc Ra, α-Ga and F₂ molecules.", "Our list of phases has no other structure of this formula, so none was compared.", "Nearly all the compounds of Ra from which the hull is built are copies of like elements' compounds, so a missing competing phase is likelier than usual.", "Radium has no stable isotope, so this crystal is radioactive.", "The gap of a halide in r²SCAN is typically 25 to 35% too narrow, by our tests.", "With spin–orbit coupling a gap in r²SCAN is usually too narrow, so it needn't be nearer the real one than the gap without."], "structure": {"cell": {"a": 5.251, "c": 5.695}, "sites": [["Li", "1a", 0, 0, 0], ["Ra", "1d", "1/3", "2/3", 0.5], ["Ga", "1e", "2/3", "1/3", 0], ["F", "6l", 0.352, 0.0642, 0.8067]], "relaxed_in": "r²SCAN", "before_relaxation": {"source": "a guess, made by putting other elements into another crystal's structure, with its cell estimated from like compounds, by learned potentials and a fit to DFT's volumes", "space_group": "P312", "cell": {"a": 5.245, "c": 5.56}, "sites": [["Li", "1a", 0, 0, 0], ["Ra", "1d", "1/3", "2/3", 0.5], ["Ga", "1e", "2/3", "1/3", 0], ["F", "6l", 0.3488, 0.0786, 0.7975]]}}, "values": {"formation_energy_eV_per_atom": -3.403, "energy_above_hull_meV_per_atom": 23, "cohesive_energy_eV_per_atom": 4.64, "band_gap_eV": 6.85, "gap_is_direct": false, "least_direct_gap_eV": 6.95, "density_g_per_cm3": 5.09, "volume_Å3_per_atom": 15.11, "magnetic_order": "none", "formation_energy_with_spin_orbit_eV_per_atom": -3.402, "band_gap_with_spin_orbit_eV": 6.73, "least_direct_gap_with_spin_orbit_eV": 6.79, "dimensions_of_bonding": 3, "is_polar": false, "nearest_neighbours_Å": {"Ga–F": 1.9, "Li–F": 2.03, "Ra–F": 2.69}, "neighbours": {"Li": "6 F at 2.03 Å [LiF₆ octahedron, angles 76 to 100°]", "Ra": "6 F at 2.69 Å [RaF₆ octahedron, angles 82 to 100°]", "Ga": "6 F at 1.90 Å [GaF₆ octahedron, angles 82 to 100°]", "F": "1 Ga at 1.90 Å, 1 Li at 2.03 Å and 1 Ra at 2.69 Å"}, "shortest_distances_of_other_pairs_Å": {"Li–Ga": 3.03}, "lowest_mixture_of_other_formulas": [{"formula": "RaGaF5", "space_group": "P2_12_12_1", "share_of_atoms": 0.778, "formation_energy_eV_per_atom": -3.499, "structure_is_by_analogy": true}, {"formula": "LiF", "space_group": "Fm-3m", "share_of_atoms": 0.222, "formation_energy_eV_per_atom": -3.171, "structure_is_from": "the Materials Project"}], "energy_above_that_mixture_meV_per_atom": 23}, "notes_on_the_results": {"notes": ["Through its 6 F, Li shares edges with 3 Ga, and corners with 6 Ra. Through its 6 F, Ra shares corners with 6 Li and 6 Ga. Through its 6 F, Ga shares edges with 3 Li, and corners with 6 Ra.", "The relaxed crystal is itself among the listed phases, one built by analogy with a form of LiBaGaF₆.", "No moments survive from a start with parallel spins.", "The band gap is indirect, from a point near k = (0.25, −0.13, 0.08) to Γ. The least direct gap lies at Γ. Here k is in the reciprocal axes of the conventional cell."]}, "run_times": {"relaxation_and_ground_state": ["The learned potential PET-MAD, first guess at the structure, which DFT may not use (9 atoms): 15 s on 4 vCPUs (Intel Xeon).", "r²SCAN single point, 3 runs (9 atoms): from 7 s (4×4×4 k-mesh) to 28 s (81 k-points, spin-polarised) on 4 vCPUs (Intel Xeon), summing to 50 s.", "r²SCAN relaxation (9 atoms, 81 k-points, 8 steps): 63 s on 4 vCPUs (Intel Xeon).", "r²SCAN single point with band energies, 2 runs (9 atoms, 81 k-points): 12 s (bands at 15 k-points) and 21 s (bands at 66 k-points) on 4 vCPUs (Intel Xeon).", "r²SCAN+SOC single point with band energies (9 atoms, 4×4×4 k-mesh, bands at 11 k-points): 46 s on 4 vCPUs (Intel Xeon).", "r²SCAN+SOC single point with band energies (9 atoms, 4×4×4 k-mesh, with a search for the band edges over many further k-points): 73 s on 16 vCPUs (Intel Xeon).", "Together these used 33 vCPU-minutes."]}}